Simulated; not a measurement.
{"material": "amorphous Si₅₀Ta₅₀ oxide", "nominal_atomic_percent": {"O": 69.23, "Si": 15.38, "Ta": 15.38}, "how_its_cells_were_made": "The learned potential PET-MAD-S 1.6 cooled 6 melts of about 104 atoms (starting temperature 4300 to 4500 K) at 94 to 99 K/ps, with its pressure corrected to DFT's, to 45% of their starting temperature, and then to 300 K in a few ps. VASP, in r²SCAN+rVV10 without spin, then relaxed each glass's atoms and volume at 0 K. Springs kept the hot anions from pairing. So fast a quench leaves more disorder than a real glass has, and the composition may really crystallise or unmix.", "cell": "Number 5 of 6. One cell's values scatter about the glass's.", "atoms_in_the_cell": {"O": 72, "Si": 16, "Ta": 16}, "structure": {"method": "A learned potential's quench, last relaxed in r²SCAN+rVV10 by our DFT code.", "cubic_cell_side_angstrom": 11.436, "positions_angstrom": {"O": [[5.59, 8.66, 1.18], [0.11, 7.45, 8.25], [9.45, 1.82, 8.81], [7.27, 0.59, 8.21], [8.17, 6.96, 8.27], [4.83, 6.76, 9.09], [11.33, 2.66, 4.86], [2.64, 10.69, 3.86], [3.23, 6.49, 6.81], [8.15, 6.82, 5.45], [7.95, 2.65, 6.77], [7.07, 7.95, 10.42], [6.03, 11.16, 0.94], [10.49, 2.2, 11.26], [8.11, 10.9, 10.43], [7.35, 9.41, 8.25], [5.76, 7.22, 6.72], [0.98, 9.33, 9.9], [3.63, 8.28, 3.21], [0.82, 0.54, 9.89], [0.21, 10.16, 2.31], [3.74, 5.92, 4.0], [6.85, 4.55, 4.94], [9.02, 10.33, 1.88], [3.12, 8.9, 5.77], [2.93, 3.18, 7.33], [1.27, 7.81, 3.45], [1.62, 5.21, 2.66], [3.03, 3.94, 10.79], [9.38, 8.74, 6.58], [5.22, 2.49, 0.69], [2.17, 1.16, 5.73], [8.71, 2.54, 4.24], [1.68, 8.19, 0.99], [2.19, 5.73, 9.09], [10.45, 6.62, 1.65], [0.58, 4.6, 6.97], [3.93, 1.24, 2.63], [1.09, 5.63, 0.03], [2.36, 3.82, 4.76], [3.03, 10.9, 10.58], [6.85, 6.43, 1.08], [8.98, 6.35, 10.81], [2.36, 10.75, 8.03], [0.77, 10.24, 5.76], [4.15, 8.43, 10.68], [8.37, 1.58, 1.18], [4.94, 2.61, 8.92], [0.4, 2.03, 7.63], [3.49, 10.33, 1.63], [5.62, 10.66, 9.81], [3.86, 3.79, 2.48], [9.9, 9.88, 4.32], [4.52, 11.07, 6.05], [5.33, 10.57, 3.65], [6.13, 2.56, 3.24], [8.45, 5.6, 3.08], [6.85, 0.65, 5.12], [9.75, 8.56, 9.83], [9.41, 0.41, 6.55], [1.09, 6.91, 5.67], [6.27, 6.84, 3.71], [10.4, 0.76, 3.26], [0.62, 3.7, 9.74], [10.38, 3.09, 2.33], [5.28, 2.57, 6.14], [8.67, 4.04, 0.64], [5.06, 4.75, 7.52], [6.74, 9.48, 5.64], [5.79, 4.98, 10.59], [10.92, 10.13, 8.07], [4.3, 6.34, 0.98]], "Si": [[4.75, 6.31, 7.55], [2.9, 4.59, 3.49], [8.51, 7.48, 9.75], [9.56, 2.72, 0.99], [11.12, 8.85, 9.02], [4.53, 3.22, 7.38], [8.52, 1.38, 7.54], [4.85, 2.53, 2.32], [7.08, 10.71, 9.1], [5.9, 10.79, 5.2], [10.21, 2.3, 3.77], [3.98, 11.13, 3.01], [10.22, 10.64, 2.98], [1.78, 10.71, 9.56], [1.71, 4.75, 10.26], [7.46, 5.9, 4.34]], "Ta": [[2.73, 7.36, 4.92], [1.36, 2.84, 6.15], [1.27, 6.19, 7.45], [1.87, 9.34, 2.49], [7.85, 11.3, 0.78], [0.85, 6.57, 1.62], [10.34, 10.25, 6.2], [6.96, 2.61, 5.08], [4.59, 10.1, 11.3], [5.5, 6.98, 10.86], [4.81, 3.46, 10.58], [2.6, 10.82, 6.14], [5.07, 7.32, 2.37], [11.22, 2.02, 9.42], [8.62, 5.81, 1.19], [7.54, 8.08, 6.75]]}}, "density": {"method": "The volume that VASP's r²SCAN+rVV10 gave after the learned potential's quench.", "known_error": "It was 4% from the measured density (root mean square) in 45 oxide glasses and dense films.", "g_per_cm3": 4.99}, "thermal_conductivity": {"method": "Calculated by the harmonic theory of Allen and Feldman, in r²SCAN+rVV10 without spin, by our plane-wave PAW DFT code. That relaxed the cell's atoms again at its volume, to 0.003 eV/Å, and found its force constants by perturbation theory, at 500 eV and Γ. They were interpolated to 4×4×4 wavevectors, with the long-ranged forces of the Born charges. A mode's diffusivity sums its couplings to the others by the heat flux, and we gave that sum's delta function a Gaussian's standard deviation of 1.2 meV, which is four spacings of the lower half of the modes. The modes have Bose–Einstein statistics, and the structure is frozen at every temperature. Anharmonicity, the long free paths of sound waves, any electrons' heat and a film's interfaces are left out.", "known_error": "It usually reads low, and it failed its check on films. For about 55 bulk oxide glasses at room temperature, it gave a median 0.8 of the measured value, and 0.65 to 1.1 for eight in ten. About a quarter of those were measured as diffusivities, which we multiplied by our own heat capacities. For 19 oxide and nitride films the median was 0.8 too, but that range was 0.5 to 1.6, and it predicted the changes between one laboratory's films no better than assuming none. In–Zn and In–Ga–Zn oxides read 0.45 to 0.75, and no oxide of Hf or Zr could be checked. Other temperatures are nearly unchecked, and the cold values can be much lower still, as Si₃N₄'s was at 100 K.", "at_300_k_w_per_m_k": 0.623, "along_x_y_and_z_at_300_k_w_per_m_k": [0.568, 0.64, 0.661], "by_temperature_w_per_m_k": {"100 K": 0.35, "150 K": 0.458, "200 K": 0.531, "250 K": 0.583, "300 K": 0.623, "400 K": 0.679, "500 K": 0.715, "600 K": 0.738}}, "dielectric_response": {"method": "Perturbation theory in r²SCAN+rVV10 by our DFT code, on a shifted 2×2×2 mesh, with the ions' part from the harmonic modes at Γ. One soft mode can dominate that part in a cell.", "known_error": "These weren't themselves checked against measurements. In 356 oxide cells both constants were a median 2% above those of a method in VASP, whose static constant erred by about 25% against measured oxides. That one was 1.6 to 1.8 times too high for five of nine films with much La or Zr, and only 0.4 to 0.6 of the four highest measured constants, those of Nb₂O₅, SrTa₂O₆, LaLuO₃ and a bismuth borate.", "electronic_dielectric_constant": 3.15, "static_dielectric_constant": 9.51, "mean_born_charges_e": {"O": -2.09, "Si": 3.89, "Ta": 5.53}}, "run_times": ["r²SCAN+rVV10 relaxation, perturbation theory with a field and Allen–Feldman sums in our DFT code (104 atoms): 580 s on 16 vCPUs (AMD EPYC)."]}